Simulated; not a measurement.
{"formula": "BaHfS3", "space_group": "Pnma", "property": "relaxed structure and formation energy", "method": {"name": "r²SCAN", "program": "dft", "known_error": "On compounds other than oxides and halides in our tests, it missed measured formation enthalpies by 0.06 eV per atom and volumes by 1.6% on average. Its competing phases and elements may have used any of our builds. Put on one zero, their energies agreed within 0.13 meV per atom in nine of ten, but about one magnetic run in fifty ended in another state."}, "notes": ["A learned potential took the relaxation's first steps, and DFT finished it. No distortion of lower symmetry was looked for, except any that an order of spins or orbitals brings, so the crystal may be unstable against one.", "The values with spin–orbit coupling rest on a further run, with no atom moved. All the others leave it out.", "The hull is built from a list of measured and predicted phases of these elements, in the same method. Most of those were relaxed by a learned potential and then loosely by DFT, which in a few left the potential's cell as it was.", "In our tests the cohesive energies of 22 transition metals missed by 0.4 eV per atom on average, and a compound carries its elements' errors in proportion.", "A label such as S1 counts that element's sites, in the structure's order.", "A crystal with this formula and space group has been made, but this one began from another, predicted structure, and needn't have the same arrangement of atoms.", "The formation energy is relative to bcc Ba, hcp Hf and orthorhombic S₈.", "The gap in r²SCAN is typically 20 to 30% too narrow, by our tests."], "values": {"formation_energy_eV_per_atom": -2.139, "energy_above_hull_meV_per_atom": 0, "cohesive_energy_eV_per_atom": 5.59, "band_gap_eV": 1.18, "gap_is_direct": true, "least_direct_gap_eV": 1.18, "density_g_per_cm3": 5.59, "volume_Å3_per_atom": 24.48, "magnetic_order": "none", "formation_energy_with_spin_orbit_eV_per_atom": -2.137, "band_gap_with_spin_orbit_eV": 1.17, "least_direct_gap_with_spin_orbit_eV": 1.17, "dimensions_of_bonding": 3, "is_polar": false, "nearest_neighbours_Å": {"Hf–S": 2.43, "Ba–S": 3.18}, "neighbours": {"Ba": "9 S (8 at 3.18 to 3.33 and 1 at 3.80 Å)", "Hf": "6 S at 2.43 to 2.63 Å [HfS₆ octahedron, angles 83 to 97°]", "S1": "1 Hf at 2.43 Å and 4 Ba at 3.18 Å", "S2": "2 Hf at 2.57 Å (97° apart) and 3 Ba (2 at 3.27 and 1 at 3.33 Å)", "S3": "3 Hf (2 at 2.60 and 1 at 2.63 Å) and 2 Ba at 3.30 and 3.80 Å"}, "shortest_distances_of_other_pairs_Å": {"Hf–Hf": 3.85, "Ba–Ba": 3.86}, "lowest_mixture_of_other_formulas": [{"formula": "Ba4Hf3S10", "space_group": "I4/mmm", "share_of_atoms": 0.85, "formation_energy_eV_per_atom": -2.172, "structure_is_from": "the Materials Project"}, {"formula": "HfS2", "space_group": "P-3m1", "share_of_atoms": 0.15, "formation_energy_eV_per_atom": -1.804, "structure_is_from": "the Materials Project"}], "energy_above_that_mixture_meV_per_atom": -22}, "structure": {"cell": {"a": 8.785, "b": 3.864, "c": 14.423}, "sites": [["Ba", "4c", 0.0638, 0.25, 0.1751], ["Hf", "4c", 0.3364, 0.25, 0.9418], ["S", "4c", 0.2185, 0.25, 0.7897], ["S", "4c", 0.3269, 0.25, 0.5049], ["S", "4c", 0.4793, 0.25, 0.1022]], "relaxed_in": "r²SCAN", "before_relaxation": {"source": "a calculated one from the Materials Project", "space_group": "Pnma", "cell": {"a": 8.804, "b": 3.884, "c": 14.515}, "sites": [["Ba", "4c", 0.0643, 0.25, 0.1753], ["Hf", "4c", 0.3366, 0.25, 0.9424], ["S", "4c", 0.2184, 0.25, 0.7905], ["S", "4c", 0.3261, 0.25, 0.5052], ["S", "4c", 0.4796, 0.25, 0.1017]]}}, "notes_on_the_results": {"notes": ["Through its 9 S, Ba shares faces with 4 Ba and 1 Hf, edges with 2 Ba and 4 Hf, and corners with 4 Ba and 5 Hf. Through its 6 S, Hf shares a face with 1 Ba, edges with 4 Ba and 4 Hf, and corners with 5 Ba.", "Another structure of this formula, one from the Materials Project in space group Pnma too, lies 1 meV per atom below the crystal, which counts as a tie, and has nearly the same volume.", "No moments survive from a start with parallel spins.", "The band gap is direct, at Γ."]}, "run_times": {"relaxation_and_ground_state": ["The learned potential PET-MAD, first guess at the structure, which DFT may not use (20 atoms): 16 s on 4 vCPUs (AMD EPYC).", "r²SCAN single point, 3 runs (20 atoms): from 13 s (16 k-points) to 32 s (84 k-points) on 4 vCPUs (AMD EPYC), summing to 73 s.", "r²SCAN relaxation (20 atoms, 20 k-points, 5 steps): 8 s on 16 vCPUs (AMD EPYC).", "r²SCAN single point with band energies (20 atoms, 20 k-points, bands at 92 k-points): 21 s on 16 vCPUs (AMD EPYC).", "r²SCAN single point with band energies (20 atoms, 20 k-points, bands at 7 k-points): 19 s on 4 vCPUs (AMD EPYC).", "r²SCAN+SOC single point with band energies (20 atoms, 16 k-points, bands at 12 k-points): 18 s on 16 vCPUs (AMD EPYC).", "Together these used 20 vCPU-minutes."]}}